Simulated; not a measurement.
{"formula": "Y3Mg3Pt2Ag", "space_group": "P-62m", "property": "plasma frequency and Fermi velocity", "method": {"name": "r²SCAN", "program": "The DFT code and BoltzTraP2 26.3.1", "known_error": "In our tests on 28 metals, its plasma frequencies missed the measured ones by 13% in the median and were mostly too high, most of all in the magnets Fe and FeSn, at 1.7 and 2.6 times the measured."}, "notes": ["BoltzTraP2 interpolated the bands from 1403 irreducible k-points. The sums over the Fermi surface are at 300 K, without spin–orbit coupling. The plasma frequency is Drude's, unscreened. All electrons are taken to have one mean free path λ, which isn't calculated. Correlations that make electrons heavier are left out."], "structure": {"cell": {"a": 7.507, "c": 4.023}, "sites": [["Y", "3f", 0.4199, 0, 0], ["Mg", "3g", 0.7488, 0, 0.5], ["Pt", "2d", "1/3", "2/3", 0.5], ["Ag", "1a", 0, 0, 0]], "relaxed_in": "r²SCAN", "starting_structure": "a calculated one from the Open Quantum Materials Database"}, "values": {"plasma_frequency_eV": 3.74, "rms_fermi_velocity_1e5_m_per_s": 3.95, "resistivity_times_mean_free_path_1e-16_ohm_m2": 15.5, "lowest_plasma_frequency_eV": 2.97, "highest_plasma_frequency_eV": 4.93, "resistivity_times_mean_free_path_along_best_axis_1e-16_ohm_m2": 8.81, "resistivity_times_mean_free_path_along_worst_axis_1e-16_ohm_m2": 25.0}, "ground_state": {"method": "r²SCAN", "program": "dft", "energy_above_hull_meV_per_atom": 8, "magnetic_order": "none"}, "notes_on_the_results": {"notes": ["The plasma frequency is 2.97 eV in the ab plane and 4.93 along c, with a root mean square of 3.74. On their own k-mesh, these sums have 0.75 states per eV and atom at the Fermi level.", "The resistivity times λ is 25.0 × 10⁻¹⁶ Ω m² in the ab plane and 8.81 along c, with a harmonic mean of 15.5."]}, "run_times": {"this_property": ["r²SCAN single point with band energies, 2 runs (9 atoms, 270 k-points): 19 s (bands at 49 k-points) and 32 s (bands at 108 k-points) on 4 vCPUs (AMD EPYC).", "r²SCAN single point with band energies, 7 runs (9 atoms, 270 k-points): from 16 s (bands at 320 k-points) to 43 s (bands at 1,403 k-points) on 16 vCPUs (AMD EPYC), summing to 3.0 min.", "BoltzTraP2, band interpolation and Boltzmann transport, 5 runs (9 atoms, 7 bands): from 6 s (49 irreducible k-points) to 19 s (1,403 irreducible k-points) on 4 vCPUs (AMD EPYC), summing to 46 s.", "Together these used 55 vCPU-minutes."]}}